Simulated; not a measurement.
{"material": "Hf0.75Zr0.25O2 with Ga on 12.5% of the cation sites and compensating vacancies on 3.12% of the O sites, stress-free", "series": ["Fluorite oxides with 4 Ga on cation sites and 2 anion vacancies, in a cell of 32 formula units, stress-free: the host changes", "Hf0.75Zr0.25O2 with 4 X on cation sites and 2 anion vacancies, in a cell of 32 formula units, stress-free: the element X changes", "Hf0.75Zr0.25O2 with 2n Ga on cation sites and n anion vacancies, in a cell of 32 formula units, stress-free: the number n changes"], "method": "Plane-wave PAW DFT in our DFT code, with static nuclei, in a neutral periodic cell of 32 formula units, Hf21Zr7Ga4O62. Structures were searched with the learned potential PET-MAD, which also proposed the steps, and relaxed on r²SCAN+rVV10's forces at the k-point (¼, ¼, ¼). Values in r²SCAN, PBEsol and LDA are each relaxed again in that functional, on its own lattice, and HSE06's are single points on the r²SCAN+rVV10 structures. Energies, gaps and charges are taken on four k-points that include Γ, after a search for lower electronic states, which also tries spin in the main method, and in the others if the gap is narrow. A gap is between the last filled and the first empty level there, a defect's included. The smooth cutoff is centred at 570 eV, or 510 eV in HSE06. The cell's edges are free and its angles held. The polar phase's long axis is a, its polar and spacer layers alternate along b, and its polar axis is c. Space groups are those of the pure oxides. The starting state was tested for a plateau by relaxing its atoms further, towards 0.001 eV/Å, and then its cell if they moved, and any fall of over 0.5 meV per formula unit was kept. The reversed states and any minimum on a route weren't tested so. The cations are in one fixed quasi-random arrangement. VASP 6.6.1 repeated the r²SCAN+rVV10 points at (¼, ¼, ¼) and 600 eV. Coordinations are Hoppe's effective ones, with their weighted bond lengths. The dopants' and vacancies' sites aren't searched again in the reversed state, so it can differ in energy. Uniform reversal is a climbing elastic band on which the rows of anions along c are held in step, as is the ions' net shift along a and b. The atoms are otherwise free. A barrier is its top over the starting state. That top wasn't tested for a second unstable direction, so a lower way may lie beside it. The polarisation is half the charge that a reversal moves along c, by Berry phases. Those phases, and the images' and the reversed state's energies, are at (¼, ¼, ¼). The steepest slope is the field along c at which the band's own path would run downhill throughout. Nothing is relaxed in a field, so it only estimates the intrinsic coercive field. Real films switch by nuclei and moving walls, at lower fields. The free path holds no atoms, and its barrier depends on the cell's size. It was searched with PET-MAD, on which its way between the saddles rests. The other methods have only the saddle that is highest in the main one.", "known_errors": ["The checks against measurements give mean differences, for r²SCAN+rVV10 unless another method is named. Our marks were set beforehand. A value's is in brackets, and changes between compositions or stresses have to be within 50% of their size, with 80% going the right way.", "The polarisation by the tetragonal route, against spontaneous ones inferred from Y-doped HfO2 films: 12% off on 3 values (mark 20%). This met our marks.", "That polarisation, against √3 times the remanent one of (111) HfO2 films with Ce, Y or Zr: 2.1 times as large on 5 values (mark 20%); the changes are 46% off; 2 of 2 go the right way. This missed our marks. A remanent value counts only the part of a film that is polar and switches.", "The steepest slope of a uniform reversal's energy against its polarisation, on the route where it's least, against the coercive fields along c of (111) HfO2 films with Ce, Y or Zr: 7.7 times as large on 5 values (mark 50%). This missed our marks. Films switch by nuclei and moving walls.", "Barriers have no measured values. Other dopants weren't checked, nor the effects of vacancies or strain.", "VASP's r²SCAN+rVV10 differs by 4% on 22 barriers (of 74 meV per formula unit on average).", "In undoped crystals, on 24 barriers (of 106 meV per formula unit on average), the differences from the RPA are 5% for r²SCAN+rVV10, 7% for r²SCAN, 5% for PBEsol, 9% for LDA and 12% for HSE06.", "The free path is searched twice, the second time harder, and the lower sound one is kept. ", "Our DFT code warns that the Berry phases' mesh is coarse, but 2×2×4 k-points changed 15 polarisations by 0.3% at most.", "Another quasi-random arrangement of the dopants changed 48 uniform barriers by 11% on average, and 37 meV per formula unit at most."], "starting_state": {"r²SCAN+rVV10": {"a_b_c_A": [5.243, 5.007, 5.051], "volume_per_cation_site_A3": 33.15, "by_element": {"Ga": {"coordination": 5.1, "bond_A": 1.958, "bader_charge_e": 2.01}, "Hf": {"coordination": 6.3, "bond_A": 2.113, "bader_charge_e": 2.72}, "Zr": {"coordination": 6.6, "bond_A": 2.137, "bader_charge_e": 2.69}, "O": {"coordination": 3.2, "bond_A": 2.098, "bader_charge_e": -1.35}}, "mean_anion_shifts_from_fluorite_A": {"tetragonal_along_a": 0.368, "polar_along_c": 0.235, "antipolar_along_c": 0.276}}, "gap_eV": {"r²SCAN+rVV10": 4.4, "HSE06": 5.54}}, "uniform_reversal": {"by the tetragonal structure": {"motion": "The threefold oxygens go back through their fluorite sites, and the same layers end polar.", "no_band_to_a_reversed_state": "In r²SCAN+rVV10 the reversed state relaxed to a structure nearer to the tetragonal phase. It ended 0.30 Å rms from the pure tetragonal phase, with 0 atoms over 0.7 Å from its sites, and 14% of the way to the polar phase.", "r²SCAN+rVV10": {"tetragonal_minimum": "a distorted one, in which only 33% of the Hf and Zr that could have eight bonds keep them", "anions'_mean_travel_against_the_cations_A": 0.176, "effective_charge_of_an_anion_over_that_travel_e": -1.91, "images": {"charge_switched_uC_per_cm2": [0.0, 5.6, 11.6, 17.8, 22.9, 27.2, 31.4], "energy_meV_per_formula_unit": [0.0, 5.0, 16.4, 21.1, 18.9, 13.9, 10.3], "largest_force_left_eV_per_A": 0.04}}, "top": {"r²SCAN+rVV10": {"a_b_c_A": [5.213, 5.039, 5.048], "volume_per_cation_site_A3": 33.15, "by_element": {"Ga": {"coordination": 4.3, "bond_A": 1.907, "bader_charge_e": 2.0}, "Hf": {"coordination": 6.1, "bond_A": 2.109, "bader_charge_e": 2.73}, "Zr": {"coordination": 6.3, "bond_A": 2.132, "bader_charge_e": 2.69}, "O": {"coordination": 3.0, "bond_A": 2.087, "bader_charge_e": -1.35}}, "mean_anion_shifts_from_fluorite_A": {"tetragonal_along_a": 0.333, "polar_along_c": 0.131, "antipolar_along_c": 0.139}}, "gap_eV": {"r²SCAN+rVV10": 4.44, "HSE06": 5.57}}}, "with the layers changing roles": {"motion": "The spacer layers turn polar as the polar ones turn into spacers. Halfway is the Pbcn structure, or the tetragonal one where the antipolar shift vanishes.", "barrier_meV_per_formula_unit": {"r²SCAN+rVV10": 62.5, "r²SCAN": 59.3, "PBEsol": 59.1, "LDA": 59.3, "HSE06": 62.8, "r²SCAN+rVV10 in VASP": 64.4}, "polarisation_uC_per_cm2": {"r²SCAN+rVV10": 40.5, "r²SCAN": 37.9, "PBEsol": 41.1, "LDA": 43.5}, "steepest_slope_as_a_field_there_and_back_MV_per_cm": {"r²SCAN+rVV10": [12.9, 6.4], "r²SCAN": [16.7, 5.3], "PBEsol": [12.6, 5.8], "LDA": [9.5, 6.0]}, "reversed_state's_energy_meV_per_formula_unit": {"r²SCAN+rVV10": 49.6, "r²SCAN": 49.7, "PBEsol": 47.6, "LDA": 48.7}, "antipolar_shift_near_halfway_A": {"r²SCAN+rVV10": 0.02, "r²SCAN": 0.02, "PBEsol": 0.02, "LDA": 0.03}, "r²SCAN+rVV10": {"anions'_mean_travel_against_the_cations_A": 0.444, "effective_charge_of_an_anion_over_that_travel_e": -1.95, "images": {"charge_switched_uC_per_cm2": [0.0, 1.0, 5.1, 10.1, 15.3, 22.7, 32.7, 37.2, 41.8, 48.4, 54.0, 60.2, 65.8, 71.5, 75.5, 77.9, 81.0], "energy_meV_per_formula_unit": [0.0, 0.4, 6.4, 16.3, 29.8, 45.9, 52.0, 52.9, 53.7, 52.9, 56.3, 61.1, 62.7, 59.8, 54.7, 51.7, 49.6], "largest_force_left_eV_per_A": 0.06}}, "top": {"r²SCAN+rVV10": {"a_b_c_A": [5.237, 5.025, 5.039], "volume_per_cation_site_A3": 33.15, "by_element": {"Ga": {"coordination": 4.5, "bond_A": 1.927, "bader_charge_e": 2.0}, "Hf": {"coordination": 6.2, "bond_A": 2.112, "bader_charge_e": 2.72}, "Zr": {"coordination": 5.9, "bond_A": 2.112, "bader_charge_e": 2.67}, "O": {"coordination": 3.0, "bond_A": 2.09, "bader_charge_e": -1.35}}, "mean_anion_shifts_from_fluorite_A": {"tetragonal_along_a": 0.337, "polar_along_c": -0.121, "antipolar_along_c": 0.139}}, "gap_eV": {"r²SCAN+rVV10": 3.62, "HSE06": 4.73}}}, "across the cation planes": {"motion": "The threefold oxygens go on through a plane of cations, by the Pbcm structure. That moves charge the opposite way to the other two routes.", "barrier_meV_per_formula_unit": {"r²SCAN+rVV10": 154.2, "r²SCAN": 164.9, "PBEsol": 148.2, "LDA": 145.6, "HSE06": 177.8, "r²SCAN+rVV10 in VASP": 154.3}, "polarisation_uC_per_cm2": {"r²SCAN+rVV10": 76.4, "r²SCAN": 77.6, "PBEsol": 75.8, "LDA": 75.8}, "steepest_slope_as_a_field_there_and_back_MV_per_cm": {"r²SCAN+rVV10": [18.0, 13.9], "r²SCAN": [18.7, 14.8], "PBEsol": [17.3, 14.1], "LDA": [18.0, 14.2]}, "reversed_state's_energy_meV_per_formula_unit": {"r²SCAN+rVV10": 19.0, "r²SCAN": 18.5, "PBEsol": 16.8, "LDA": 18.2}, "r²SCAN+rVV10": {"anions'_mean_travel_against_the_cations_A": 0.809, "effective_charge_of_an_anion_over_that_travel_e": -2.02, "images": {"charge_switched_uC_per_cm2": [0.0, 7.9, 18.4, 30.5, 43.6, 58.0, 72.9, 83.9, 103.0, 118.6, 131.7, 143.8, 152.7], "energy_meV_per_formula_unit": [0.0, 10.9, 46.4, 88.1, 121.3, 140.7, 149.8, 154.4, 138.0, 99.2, 63.3, 31.4, 19.0], "largest_force_left_eV_per_A": 0.04}}, "top": {"r²SCAN+rVV10": {"a_b_c_A": [5.209, 4.939, 5.04], "volume_per_cation_site_A3": 32.42, "by_element": {"Ga": {"coordination": 4.9, "bond_A": 1.97, "bader_charge_e": 1.98}, "Hf": {"coordination": 6.4, "bond_A": 2.122, "bader_charge_e": 2.71}, "Zr": {"coordination": 6.0, "bond_A": 2.11, "bader_charge_e": 2.66}, "O": {"coordination": 3.1, "bond_A": 2.089, "bader_charge_e": -1.35}}, "mean_anion_shifts_from_fluorite_A": {"tetragonal_along_a": 0.352, "polar_along_c": 0.675, "antipolar_along_c": 0.659}}, "gap_eV": {"r²SCAN+rVV10": 4.12, "HSE06": 5.2}}}}, "easiest_uniform_route": {"r²SCAN+rVV10": "with the layers changing roles", "r²SCAN": "with the layers changing roles", "PBEsol": "with the layers changing roles", "LDA": "with the layers changing roles", "HSE06": "with the layers changing roles", "r²SCAN+rVV10 in VASP": "with the layers changing roles"}, "lowest_free_path_found": {"search": "PET-MAD relaxed 8 paths, towards 2 reversed states. The one that was kept, by its r²SCAN+rVV10 top, began as the route with the layers changing roles, taken as a moving front. It has 3 high summits in PET-MAD, of which r²SCAN+rVV10 refined 1.", "barrier_meV_per_formula_unit": {"r²SCAN+rVV10": 50.6, "r²SCAN": 49.7, "PBEsol": 48.1, "LDA": 49.4, "HSE06": 50.7, "r²SCAN+rVV10 in VASP": 51.5}, "r²SCAN+rVV10": {"barrier_eV_per_cell": 1.62, "barrier_over_the_lowest_uniform_one": 0.81, "rows_of_oxygen_at_the_top": {"under a fifth of the way": 0, "on their way": 2, "over four fifths of the way": 14}}, "top": {"r²SCAN+rVV10": {"a_b_c_A": [5.261, 5.005, 5.047], "volume_per_cation_site_A3": 33.23, "by_element": {"Ga": {"coordination": 4.7, "bond_A": 1.939, "bader_charge_e": 2.0}, "Hf": {"coordination": 6.3, "bond_A": 2.113, "bader_charge_e": 2.72}, "Zr": {"coordination": 6.2, "bond_A": 2.122, "bader_charge_e": 2.67}, "O": {"coordination": 3.2, "bond_A": 2.096, "bader_charge_e": -1.35}}, "mean_anion_shifts_from_fluorite_A": {"tetragonal_along_a": 0.366, "polar_along_c": -0.188, "antipolar_along_c": 0.235}}, "gap_eV": {"r²SCAN+rVV10": 3.5, "HSE06": 4.6}}}, "changes": {"from": "Hf0.75Zr0.25O2, stress-free", "the barrier to uniform reversal with the layers changing roles, in meV per formula unit": "Not compared, as the two cases' bands pass by different structures halfway.", "the barrier to uniform reversal across the cation planes, in meV per formula unit": {"r²SCAN+rVV10": -3.6, "r²SCAN": -6.7, "PBEsol": -13.1, "LDA": -11.5, "HSE06": -12.9, "methods_agree_on_the_sign": "yes"}, "the barrier on the lowest free path found, in meV per formula unit": {"methods_agree_on_the_sign": "yes", "note": "The two paths lead to different reversed states, by different routes, which the methods can rank differently."}, "the polarisation that reverses across the cation planes, in μC/cm²": {"r²SCAN+rVV10": 8.6, "r²SCAN": 8.7, "PBEsol": 8.5, "LDA": 8.7, "methods_agree_on_the_sign": "yes"}}, "r²SCAN+rVV10_structure_at_the_top_with_the_layers_changing_roles": {"cell_A": [[10.473, 0.0, 0.0], [0.0, 10.05, 0.0], [0.0, 0.0, 10.078]], "fractional_positions": {"Ga": "0.0125 0.0097 0.0171; 0.2447 0.5000 0.2717; 0.5221 0.4958 0.5271; 0.4851 0.7180 0.7457", "Hf": "0.0055 0.0023 0.5211; 0.9927 0.2573 0.7738; 0.0054 0.5046 0.5130; 0.9868 0.7644 0.2667; 0.2490 0.0253 0.7417; 0.2615 0.2646 0.0347; 0.2579 0.2778 0.5164; 0.2417 0.5105 0.7663; 0.2513 0.7459 0.5039; 0.5136 0.0106 0.0359; 0.4951 0.2611 0.2912; 0.4860 0.2616 0.7801; 0.5156 0.4988 0.0286; 0.4939 0.7409 0.2794; 0.7327 0.9894 0.2855; 0.7405 0.9951 0.7852; 0.7547 0.2493 0.0217; 0.7563 0.2473 0.5317; 0.7391 0.4984 0.7738; 0.7544 0.7601 0.0282; 0.7566 0.7488 0.5309", "Zr": "0.9869 0.2455 0.2619; 0.0090 0.4943 0.0272; 0.9815 0.7554 0.7697; 0.2473 0.0108 0.2659; 0.2525 0.7384 0.0338; 0.5064 0.9804 0.5374; 0.7445 0.4908 0.2773", "O": "0.1606 0.1151 0.1213; 0.0850 0.1162 0.3709; 0.1588 0.1296 0.6109; 0.0885 0.0930 0.8640; 0.1027 0.3578 0.1414; 0.1555 0.3958 0.3949; 0.0983 0.3820 0.6462; 0.1485 0.3726 0.8948; 0.1662 0.5968 0.1330; 0.0841 0.6393 0.3859; 0.1542 0.6239 0.6269; 0.0958 0.6374 0.8878; 0.0961 0.8636 0.1114; 0.1457 0.8799 0.3892; 0.1015 0.8869 0.6656; 0.4126 0.1516 0.1357; 0.3316 0.1514 0.3762; 0.4059 0.1249 0.6416; 0.3424 0.1229 0.8923; 0.3550 0.3954 0.1652; 0.4135 0.3816 0.4288; 0.3381 0.3641 0.6742; 0.3934 0.3919 0.9087; 0.4167 0.6525 0.1109; 0.3287 0.6411 0.3549; 0.4044 0.6118 0.6175; 0.3317 0.6891 0.8567; 0.3488 0.8997 0.1159; 0.3941 0.8779 0.3971; 0.3503 0.8731 0.6546; 0.6630 0.1074 0.1296; 0.5758 0.0972 0.3783; 0.6646 0.0921 0.6235; 0.5899 0.1211 0.8815; 0.6044 0.3628 0.1474; 0.6577 0.3491 0.3904; 0.5967 0.3564 0.6440; 0.6444 0.3721 0.8993; 0.6633 0.6118 0.1254; 0.5798 0.5910 0.3706; 0.6647 0.5942 0.6125; 0.5768 0.6089 0.8629; 0.5949 0.8692 0.1577; 0.6406 0.8529 0.4048; 0.5975 0.8420 0.6599; 0.6398 0.8810 0.9140; 0.9117 0.1325 0.1104; 0.8334 0.1356 0.3765; 0.9163 0.1441 0.6226; 0.8324 0.1537 0.8624; 0.8532 0.3795 0.1423; 0.9017 0.3822 0.3932; 0.8495 0.3817 0.6484; 0.8974 0.3931 0.8929; 0.9138 0.6388 0.1252; 0.8363 0.6396 0.3770; 0.9069 0.6382 0.6286; 0.8282 0.6511 0.8717; 0.8415 0.8761 0.1612; 0.8926 0.8843 0.4027; 0.8488 0.8844 0.6513; 0.9037 0.8946 0.9055"}}, "notes_on_the_results": {"doubts": ["On the route across the cation planes, in r²SCAN+rVV10, r²SCAN, PBEsol and LDA, an atom ends on another site than its own, as when it fills a vacancy. That hop is part of the route's energies and of the charge that it moves."]}, "run_times": ["tighter r²SCAN+rVV10 relaxations of the phases in our DFT code, 13 runs (94 atoms): 64 to 112 s each on 8 vCPUs (AMD EPYC 9755).", "one route's r²SCAN+rVV10 relaxations and elastic bands in our DFT code, with starts and steps from PET-MAD, 3 runs (94 atoms): 860 to 2,585 s each on 8 vCPUs (AMD EPYC 9755).", "a search for paths with PET-MAD, and its r²SCAN+rVV10 saddles in our DFT code, 2 runs (94 atoms): 1,040 to 1,546 s each on 16 vCPUs (Intel Xeon 6975P-C).", "r²SCAN+rVV10 single points in our DFT code, with a search for lower electronic states and Bader charges (94 atoms): 1,834 s on 8 vCPUs (AMD EPYC 9755).", "the phases, bands and saddle relaxed again in r²SCAN, in our DFT code, with steps from PET-MAD (94 atoms): 1,897 s on 8 vCPUs (AMD EPYC 9755).", "tighter r²SCAN relaxations of the phases in our DFT code (94 atoms): 330 s on 8 vCPUs (AMD EPYC 9755).", "r²SCAN single points in our DFT code, with a search for lower electronic states (94 atoms): 777 s on 8 vCPUs (AMD EPYC 9755).", "the phases, bands and saddle relaxed again in PBEsol, in our DFT code, with steps from PET-MAD (94 atoms): 1,159 s on 8 vCPUs (AMD EPYC 9755).", "tighter PBEsol relaxations of the phases in our DFT code (94 atoms): 309 s on 8 vCPUs (AMD EPYC 9755).", "PBEsol single points in our DFT code, with a search for lower electronic states (94 atoms): 194 s on 8 vCPUs (AMD EPYC 9755).", "the phases, bands and saddle relaxed again in LDA, in our DFT code, with steps from PET-MAD (94 atoms): 1,413 s on 8 vCPUs (AMD EPYC 9755).", "tighter LDA relaxations of the phases in our DFT code (94 atoms): 205 s on 8 vCPUs (AMD EPYC 9755).", "LDA single points in our DFT code, with a search for lower electronic states (94 atoms): 228 s on 8 vCPUs (AMD EPYC 9755).", "HSE06 single points in our DFT code, with a search for lower electronic states, 2 runs (94 atoms): 14 to 75 s each on one H100.", "r²SCAN+rVV10 single points in our DFT code, with a search for lower electronic states and Berry phases (94 atoms): 2,430 s on 8 vCPUs (AMD EPYC 9755).", "r²SCAN single points in our DFT code, with a search for lower electronic states and Berry phases (94 atoms): 1,950 s on 8 vCPUs (AMD EPYC 9755).", "PBEsol single points in our DFT code, with a search for lower electronic states and Berry phases (94 atoms): 840 s on 8 vCPUs (AMD EPYC 9755).", "LDA single points in our DFT code, with a search for lower electronic states and Berry phases (94 atoms): 439 s on 8 vCPUs (AMD EPYC 9755).", "r²SCAN+rVV10 single points in our DFT code, with a search for lower electronic states, 2 runs (94 atoms): 236 to 319 s each on 8 vCPUs (AMD EPYC 9755)."]}